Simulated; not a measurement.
{"material": "amorphous La₀.₆Si₀.₄O₁.₇ on 4H-SiC", "family": "amorphous insulators on GaN and silicon carbide", "design": {"channel": "4H-SiC", "host": "La", "guest": "Si", "share": 0.4, "nitrogen": 0}, "what": "one periodic stack of amorphous La₀.₆Si₀.₄O₁.₇ and 4H-SiC(0001), with two interfaces", "formula": "La20C120H24O68Si133", "method": "Quenched from the melt with the learned potential PET-MAD, and partly relaxed in r²SCAN with the channel's inner planes held. The barriers use this stack's line-up, HSE06 edges for the channel, and dielectric-dependent PBE0 edges for the vibrating glass. The channel is two mirrored halves, whose backs are capped with hydrogen and face each other across a gap.", "check_against_measurements": {"summary": "Barriers for holes were compared with 18 photoemission values from three groups, mostly of simple oxides on GaN. A change of insulator within one group's values was 0.63 eV off, against 1.03 eV for predicting no change, but among the metal oxides alone it was hardly better than predicting no change. Barriers for electrons failed the same check (1.6 eV off, no better than no change), and oxynitrides, the interface's own dipole and the other properties are unchecked.", "properties": {"barrier for holes": {"bar": "missed, with an error in a change of 0.63 eV, where 0.5 was allowed and predicting no change gives 1.03", "least_change_taken_as_resolved": "0.65 eV"}}, "failed": {"barrier for electrons": "an error in a change of 1.63 eV, against a bar of 0.50 and 1.60 for predicting no change"}}, "known_limit": "Against 12 measured cases on GaN and SiC, ten of this method's conduction edges were within about 0.8 eV, as often high as low. MgO's was about 3 eV too low, and that of an oxide of Al and Ti 1.5 eV too high. So a change in the barrier for electrons between insulators was no better than predicting none.", "caveats": ["By our own rule, a cell is partly crystallised if its cations' strongest Bragg peak is over half a perfect crystal's. Glassy ones have 0.15 to 0.4 of it, and some lie between.", "The hybrid's gaps of these glasses can miss those of real films by about 2 eV either way. Silica's is 9.9 eV against a measured 8.9 (Afanas'ev and Stesmans, 2000), and MgO's barriers on GaN are 2.3 eV for holes and 0.1 for electrons, against a measured 1.2 and 2.8 (Supardan and colleagues, 2019)."], "quench_ps": 13.8, "partly_crystallised": false, "strongest_bragg_peak_of_the_cations": 0.229, "barriers_ev": {"electrons": 1.061, "holes": 2.315}, "r2scan_gap_at_one_k_point_ev": 1.879, "largest_force_left_ev_angstrom": 0.059, "structure_from_learned_potential": {"lattice_angstrom": [[9.228, 5.328, 0.0], [-9.228, 5.328, 0.0], [0.0, 0.0, 45.024]], "sites_fractional": [["Si", 0.9935, 0.5011, 0.6095], ["Si", 0.1695, 0.832, 0.6102], ["Si", 0.0032, 0.0043, 0.6106], ["Si", 0.1656, 0.3365, 0.612], ["Si", 0.3377, 0.6672, 0.6092], ["Si", 0.3301, 0.164, 0.6107], ["Si", 0.5023, 0.5044, 0.6103], ["Si", 0.6737, 0.8404, 0.6074], ["Si", 0.5005, 0.9976, 0.6077], ["Si", 0.6609, 0.3257, 0.6077], ["Si", 0.8329, 0.6701, 0.6078], ["Si", 0.8337, 0.1684, 0.6061], ["C", 0.1659, 0.6641, 0.596], ["C", 0.3338, 0.9997, 0.5955], ["C", 0.1675, 0.1703, 0.5962], ["C", 0.3334, 0.4991, 0.5959], ["C", 0.5016, 0.8334, 0.5943], ["C", 0.4977, 0.333, 0.5962], ["C", 0.6673, 0.6692, 0.5946], ["C", 0.8397, 0.0053, 0.5939], ["C", 0.6654, 0.1645, 0.593], ["C", 0.8282, 0.4984, 0.5951], ["C", 0.003, 0.8362, 0.5958], ["C", 0.0006, 0.3378, 0.5957], ["Si", 0.1664, 0.666, 0.5533], ["Si", 0.333, 1.0, 0.5532], ["Si", 0.1669, 0.1676, 0.5537], ["Si", 0.333, 0.4992, 0.5535], ["Si", 0.4999, 0.8331, 0.5525], ["Si", 0.499, 0.3332, 0.5533], ["Si", 0.6664, 0.6667, 0.5527], ["Si", 0.835, 0.0009, 0.5523], ["Si", 0.6661, 0.166, 0.5518], ["Si", 0.8324, 0.4995, 0.5527], ["Si", 0.0009, 0.8345, 0.5533], ["Si", 0.0009, 0.3347, 0.5531], ["C", 0.1667, 0.5, 0.5389], ["C", 0.3333, 0.8333, 0.5389], ["C", 0.1667, 1.0, 0.5389], ["C", 0.3333, 0.3333, 0.5389], ["C", 0.5, 0.6667, 0.5389], ["C", 0.5, 0.1667, 0.5389], ["C", 0.6667, 0.5, 0.5389], ["C", 0.8333, 0.8333, 0.5389], ["C", 0.6667, 1.0, 0.5389], ["C", 0.8333, 0.3333, 0.5389], ["C", 0.0, 0.6667, 0.5389], ["C", 0.0, 0.1667, 0.5389], ["Si", 0.1667, 0.5, 0.4968], ["Si", 0.3333, 0.8333, 0.4968], ["Si", 0.1667, 1.0, 0.4968], ["Si", 0.3333, 0.3333, 0.4968], ["Si", 0.5, 0.6667, 0.4968], ["Si", 0.5, 0.1667, 0.4968], ["Si", 0.6667, 0.5, 0.4968], ["Si", 0.8333, 0.8333, 0.4968], ["Si", 0.6667, 1.0, 0.4968], ["Si", 0.8333, 0.3333, 0.4968], ["Si", 0.0, 0.6667, 0.4968], ["Si", 0.0, 0.1667, 0.4968], ["C", 0.1667, 0.6667, 0.4828], ["C", 0.3333, 0.0, 0.4828], ["C", 0.1667, 0.1667, 0.4828], ["C", 0.3333, 0.5, 0.4828], ["C", 0.5, 0.8333, 0.4828], ["C", 0.5, 0.3333, 0.4828], ["C", 0.6667, 0.6667, 0.4828], ["C", 0.8333, 0.0, 0.4828], ["C", 0.6667, 0.1667, 0.4828], ["C", 0.8333, 0.5, 0.4828], ["C", 0.0, 0.8333, 0.4828], ["C", 0.0, 0.3333, 0.4828], ["Si", 0.1667, 0.6667, 0.4409], ["Si", 0.3333, 0.0, 0.4409], ["Si", 0.1667, 0.1667, 0.4409], ["Si", 0.3333, 0.5, 0.4409], ["Si", 0.5, 0.8333, 0.4409], ["Si", 0.5, 0.3333, 0.4409], ["Si", 0.6667, 0.6667, 0.4409], ["Si", 0.8333, 0.0, 0.4409], ["Si", 0.6667, 0.1667, 0.4409], ["Si", 0.8333, 0.5, 0.4409], ["Si", 0.0, 0.8333, 0.4409], ["Si", 0.0, 0.3333, 0.4409], ["C", 1.0, 0.5, 0.427], ["C", 0.1667, 0.8333, 0.427], ["C", 0.0, 0.0, 0.427], ["C", 0.1667, 0.3333, 0.427], ["C", 0.3333, 0.6667, 0.427], ["C", 0.3333, 0.1667, 0.427], ["C", 0.5, 0.5, 0.427], ["C", 0.6667, 0.8333, 0.427], ["C", 0.5, 1.0, 0.427], ["C", 0.6667, 0.3333, 0.427], ["C", 0.8333, 0.6667, 0.427], ["C", 0.8333, 0.1667, 0.427], ["Si", 1.0, 0.5, 0.385], ["Si", 0.1667, 0.8333, 0.385], ["Si", 0.0, 0.0, 0.385], ["Si", 0.1667, 0.3333, 0.385], ["Si", 0.3333, 0.6667, 0.385], ["Si", 0.3333, 0.1667, 0.385], ["Si", 0.5, 0.5, 0.385], ["Si", 0.6667, 0.8333, 0.385], ["Si", 0.5, 1.0, 0.385], ["Si", 0.6667, 0.3333, 0.385], ["Si", 0.8333, 0.6667, 0.385], ["Si", 0.8333, 0.1667, 0.385], ["C", 0.1667, 0.6667, 0.371], ["C", 0.3333, 0.0, 0.371], ["C", 0.1667, 0.1667, 0.371], ["C", 0.3333, 0.5, 0.371], ["C", 0.5, 0.8333, 0.371], ["C", 0.5, 0.3333, 0.371], ["C", 0.6667, 0.6667, 0.371], ["C", 0.8333, 0.0, 0.371], ["C", 0.6667, 0.1667, 0.371], ["C", 0.8333, 0.5, 0.371], ["C", 0.0, 0.8333, 0.371], ["C", 0.0, 0.3333, 0.371], ["H", 0.1667, 0.6667, 0.3472], ["H", 0.3333, 0.0, 0.3472], ["H", 0.1667, 0.1667, 0.3472], ["H", 0.3333, 0.5, 0.3472], ["H", 0.5, 0.8333, 0.3472], ["H", 0.5, 0.3333, 0.3472], ["H", 0.6667, 0.6667, 0.3472], ["H", 0.8333, 0.0, 0.3472], ["H", 0.6667, 0.1667, 0.3472], ["H", 0.8333, 0.5, 0.3472], ["H", 0.0, 0.8333, 0.3472], ["H", 0.0, 0.3333, 0.3472], ["Si", 0.0003, 0.5029, 0.9986], ["Si", 0.1673, 0.8349, 0.0006], ["Si", 0.9964, 0.9988, 0.0009], ["Si", 0.1651, 0.3322, 0.9993], ["Si", 0.3343, 0.6751, 0.0002], ["Si", 0.3348, 0.1657, 0.9991], ["Si", 0.4942, 0.5005, 0.9986], ["Si", 0.6636, 0.8314, 0.0031], ["Si", 0.509, 0.0082, 0.0013], ["Si", 0.6662, 0.34, 0.9995], ["Si", 0.8275, 0.6659, 0.9998], ["Si", 0.8345, 0.1676, 0.0033], ["C", 0.1651, 0.6678, 0.014], ["C", 0.3362, 0.0013, 0.0138], ["C", 0.1657, 0.1654, 0.0128], ["C", 0.3295, 0.5022, 0.013], ["C", 0.5007, 0.8371, 0.0149], ["C", 0.4973, 0.3348, 0.0132], ["C", 0.6619, 0.6641, 0.0143], ["C", 0.8328, 0.9995, 0.0157], ["C", 0.6714, 0.1749, 0.0148], ["C", 0.8344, 0.5032, 0.0135], ["C", 0.998, 0.8338, 0.0133], ["C", 0.0011, 0.336, 0.0135], ["Si", 0.1661, 0.6665, 0.0559], ["Si", 0.3339, 0.0004, 0.0559], ["Si", 0.1667, 0.1665, 0.0557], ["Si", 0.3326, 0.5003, 0.0555], ["Si", 0.4996, 0.8336, 0.0566], ["Si", 0.4995, 0.3337, 0.0555], ["Si", 0.6655, 0.6653, 0.0562], ["Si", 0.8336, 0.9998, 0.0571], ["Si", 0.6674, 0.1686, 0.0565], ["Si", 0.8337, 0.5005, 0.0556], ["Si", 0.9995, 0.8333, 0.0559], ["Si", 0.0007, 0.3347, 0.0559], ["C", 0.1667, 0.5, 0.0698], ["C", 0.3333, 0.8333, 0.0698], ["C", 0.1667, 1.0, 0.0698], ["C", 0.3333, 0.3333, 0.0698], ["C", 0.5, 0.6667, 0.0698], ["C", 0.5, 0.1667, 0.0698], ["C", 0.6667, 0.5, 0.0698], ["C", 0.8333, 0.8333, 0.0698], ["C", 0.6667, 1.0, 0.0698], ["C", 0.8333, 0.3333, 0.0698], ["C", 0.0, 0.6667, 0.0698], ["C", 0.0, 0.1667, 0.0698], ["Si", 0.1667, 0.5, 0.1118], ["Si", 0.3333, 0.8333, 0.1118], ["Si", 0.1667, 1.0, 0.1118], ["Si", 0.3333, 0.3333, 0.1118], ["Si", 0.5, 0.6667, 0.1118], ["Si", 0.5, 0.1667, 0.1118], ["Si", 0.6667, 0.5, 0.1118], ["Si", 0.8333, 0.8333, 0.1118], ["Si", 0.6667, 1.0, 0.1118], ["Si", 0.8333, 0.3333, 0.1118], ["Si", 0.0, 0.6667, 0.1118], ["Si", 0.0, 0.1667, 0.1118], ["C", 0.1667, 0.6667, 0.1259], ["C", 0.3333, 0.0, 0.1259], ["C", 0.1667, 0.1667, 0.1259], ["C", 0.3333, 0.5, 0.1259], ["C", 0.5, 0.8333, 0.1259], ["C", 0.5, 0.3333, 0.1259], ["C", 0.6667, 0.6667, 0.1259], ["C", 0.8333, 0.0, 0.1259], ["C", 0.6667, 0.1667, 0.1259], ["C", 0.8333, 0.5, 0.1259], ["C", 0.0, 0.8333, 0.1259], ["C", 0.0, 0.3333, 0.1259], ["Si", 0.1667, 0.6667, 0.1678], ["Si", 0.3333, 0.0, 0.1678], ["Si", 0.1667, 0.1667, 0.1678], ["Si", 0.3333, 0.5, 0.1678], ["Si", 0.5, 0.8333, 0.1678], ["Si", 0.5, 0.3333, 0.1678], ["Si", 0.6667, 0.6667, 0.1678], ["Si", 0.8333, 0.0, 0.1678], ["Si", 0.6667, 0.1667, 0.1678], ["Si", 0.8333, 0.5, 0.1678], ["Si", 0.0, 0.8333, 0.1678], ["Si", 0.0, 0.3333, 0.1678], ["C", 1.0, 0.5, 0.1816], ["C", 0.1667, 0.8333, 0.1816], ["C", 0.0, 0.0, 0.1816], ["C", 0.1667, 0.3333, 0.1816], ["C", 0.3333, 0.6667, 0.1816], ["C", 0.3333, 0.1667, 0.1816], ["C", 0.5, 0.5, 0.1816], ["C", 0.6667, 0.8333, 0.1816], ["C", 0.5, 1.0, 0.1816], ["C", 0.6667, 0.3333, 0.1816], ["C", 0.8333, 0.6667, 0.1816], ["C", 0.8333, 0.1667, 0.1816], ["Si", 1.0, 0.5, 0.2237], ["Si", 0.1667, 0.8333, 0.2237], ["Si", 0.0, 0.0, 0.2237], ["Si", 0.1667, 0.3333, 0.2237], ["Si", 0.3333, 0.6667, 0.2237], ["Si", 0.3333, 0.1667, 0.2237], ["Si", 0.5, 0.5, 0.2237], ["Si", 0.6667, 0.8333, 0.2237], ["Si", 0.5, 1.0, 0.2237], ["Si", 0.6667, 0.3333, 0.2237], ["Si", 0.8333, 0.6667, 0.2237], ["Si", 0.8333, 0.1667, 0.2237], ["C", 0.1667, 0.6667, 0.2377], ["C", 0.3333, 0.0, 0.2377], ["C", 0.1667, 0.1667, 0.2377], ["C", 0.3333, 0.5, 0.2377], ["C", 0.5, 0.8333, 0.2377], ["C", 0.5, 0.3333, 0.2377], ["C", 0.6667, 0.6667, 0.2377], ["C", 0.8333, 0.0, 0.2377], ["C", 0.6667, 0.1667, 0.2377], ["C", 0.8333, 0.5, 0.2377], ["C", 0.0, 0.8333, 0.2377], ["C", 0.0, 0.3333, 0.2377], ["H", 0.1667, 0.6667, 0.2615], ["H", 0.3333, 0.0, 0.2615], ["H", 0.1667, 0.1667, 0.2615], ["H", 0.3333, 0.5, 0.2615], ["H", 0.5, 0.8333, 0.2615], ["H", 0.5, 0.3333, 0.2615], ["H", 0.6667, 0.6667, 0.2615], ["H", 0.8333, 0.0, 0.2615], ["H", 0.6667, 0.1667, 0.2615], ["H", 0.8333, 0.5, 0.2615], ["H", 0.0, 0.8333, 0.2615], ["H", 0.0, 0.3333, 0.2615], ["Si", 0.8781, 0.577, 0.6664], ["O", 0.3235, 0.1534, 0.6471], ["Si", 0.7756, 0.3225, 0.7886], ["O", 0.4103, 0.3327, 0.8048], ["O", 0.5179, 0.1566, 0.9075], ["O", 0.123, 0.8563, 0.8475], ["La", 0.5948, 0.7659, 0.802], ["O", 0.3403, 0.699, 0.9641], ["O", 0.9665, 0.5074, 0.6471], ["O", 0.4444, 0.8485, 0.777], ["La", 0.556, 0.7414, 0.679], ["Si", 0.8885, 0.9884, 0.8493], ["O", 0.7043, 0.2609, 0.757], ["O", 0.8365, 0.1436, 0.9663], ["La", 0.3764, 0.9313, 0.9311], ["La", 0.1467, 0.9568, 0.683], ["O", 0.8364, 0.6692, 0.6444], ["O", 0.2693, 0.1354, 0.8692], ["O", 0.364, 0.0938, 0.715], ["Si", 0.6661, 0.1525, 0.6578], ["O", 0.6749, 0.5813, 0.8071], ["La", 0.5383, 0.1601, 0.8571], ["O", 0.6662, 0.3501, 0.9634], ["La", 0.1899, 0.6134, 0.6835], ["O", 0.0066, 0.504, 0.9618], ["O", 0.4371, 0.578, 0.7652], ["La", 0.1943, 0.5431, 0.7693], ["O", 0.9676, 0.996, 0.9622], ["O", 0.3911, 0.7964, 0.7066], ["O", 0.5461, 0.3973, 0.8542], ["Si", 0.1385, 0.9697, 0.8717], ["O", 0.4112, 0.9339, 0.8302], ["O", 0.7997, 0.2904, 0.8755], ["O", 0.7397, 0.4677, 0.6863], ["O", 0.3169, 0.3913, 0.9041], ["O", 0.9061, 0.489, 0.7847], ["O", 0.1886, 0.7376, 0.7996], ["O", 0.3946, 0.6179, 0.838], ["O", 0.495, 0.8482, 0.8982], ["O", 0.6773, 0.8467, 0.9666], ["Si", 0.4989, 0.5413, 0.7358], ["O", 0.9862, 0.9756, 0.8763], ["O", 0.3544, 0.6744, 0.6452], ["O", 0.6958, 0.8601, 0.6427], ["O", 0.9964, 0.6766, 0.692], ["O", 0.8175, 0.1721, 0.643], ["La", 0.2984, 0.3709, 0.8473], ["O", 0.9915, 0.1577, 0.8391], ["O", 0.1009, 0.4309, 0.8298], ["O", 0.8366, 0.2287, 0.806], ["O", 0.0633, 0.5013, 0.7291], ["Si", 0.0039, 0.2747, 0.8134], ["O", 0.1487, 0.3383, 0.6483], ["La", 0.9411, 0.7175, 0.808], ["Si", 0.8956, 0.4654, 0.8777], ["O", 0.9319, 0.5673, 0.8495], ["O", 0.158, 0.3197, 0.9625], ["O", 0.8531, 0.8768, 0.8231], ["La", 0.2865, 0.1935, 0.755], ["O", 0.6528, 0.3181, 0.8121], ["O", 0.9024, 0.7556, 0.7551], ["La", 0.2252, 0.5154, 0.932], ["O", 0.6629, 0.6709, 0.7252], ["La", 0.1946, 0.1612, 0.9265], ["Si", 0.8124, 0.9883, 0.9529], ["Si", 0.574, 0.4176, 0.8177], ["O", 0.1774, 0.8252, 0.6462], ["O", 0.7395, 0.8862, 0.7615], ["O", 0.8909, 0.9238, 0.7102], ["O", 0.0093, 0.0138, 0.6472], ["La", 0.8409, 0.5145, 0.7332], ["O", 0.1659, 0.8349, 0.9644], ["O", 0.3295, 0.0177, 0.7787], ["O", 0.5396, 0.0302, 0.9657], ["O", 0.3977, 0.5174, 0.7069], ["O", 0.817, 0.6654, 0.9637], ["O", 0.176, 0.1879, 0.7083], ["La", 0.9818, 0.694, 0.9308], ["O", 0.6892, 0.1406, 0.6924], ["O", 0.5108, 0.5147, 0.6465], ["O", 0.7742, 0.9985, 0.9186], ["La", 0.7425, 0.2494, 0.9296], ["O", 0.0581, 0.5306, 0.8955], ["Si", 0.3451, 0.8949, 0.7962], ["La", 0.2215, 0.6796, 0.8497], ["La", 0.455, 0.3327, 0.6818], ["O", 0.3296, 0.1543, 0.9627], ["O", 0.1043, 0.2848, 0.7855], ["La", 0.5142, 0.0176, 0.7324], ["O", 0.5095, 0.3946, 0.7385], ["O", 0.4822, 0.5031, 0.9626], ["O", 0.6601, 0.7216, 0.9021], ["O", 0.1586, 0.9218, 0.9058], ["O", 0.5243, 0.0085, 0.6446], ["O", 0.6486, 0.2886, 0.6444], ["La", 0.9801, 0.1606, 0.683], ["La", 0.5787, 0.4921, 0.9189], ["O", 0.7297, 0.9488, 0.8634], ["Si", 0.6538, 0.865, 0.895], ["Si", 0.8106, 0.8233, 0.7387], ["O", 0.8014, 0.4925, 0.9047]]}, "structure_after_r2scan": {"lattice_angstrom": [[9.228, 5.328, 0.0], [-9.228, 5.328, 0.0], [0.0, 0.0, 45.024]], "sites_fractional": [["Si", 0.9932, 0.4995, 0.6089], ["Si", 0.1693, 0.8304, 0.6098], ["Si", 0.0016, 0.0027, 0.6102], ["Si", 0.1639, 0.3347, 0.6116], ["Si", 0.3389, 0.6658, 0.6089], ["Si", 0.3288, 0.1623, 0.61], ["Si", 0.5012, 0.5006, 0.61], ["Si", 0.6714, 0.8387, 0.6074], ["Si", 0.4997, 0.9968, 0.6072], ["Si", 0.6607, 0.3247, 0.6072], ["Si", 0.8323, 0.6685, 0.6076], ["Si", 0.8325, 0.1666, 0.6058], ["C", 0.1662, 0.6627, 0.5959], ["C", 0.3329, 0.9983, 0.5951], ["C", 0.1662, 0.1687, 0.5959], ["C", 0.3329, 0.4971, 0.5957], ["C", 0.5008, 0.8328, 0.5939], ["C", 0.4972, 0.3309, 0.5957], ["C", 0.6665, 0.6675, 0.5947], ["C", 0.838, 0.0032, 0.5938], ["C", 0.6652, 0.1636, 0.5926], ["C", 0.8278, 0.4975, 0.5948], ["C", 0.0021, 0.8346, 0.5957], ["C", 0.9992, 0.3359, 0.5954], ["Si", 0.1665, 0.6656, 0.5533], ["Si", 0.3329, 0.9996, 0.5531], ["Si", 0.1666, 0.1674, 0.5537], ["Si", 0.3329, 0.4987, 0.5535], ["Si", 0.4999, 0.833, 0.5525], ["Si", 0.4989, 0.3328, 0.5533], ["Si", 0.6662, 0.6665, 0.5529], ["Si", 0.8348, 0.0006, 0.5524], ["Si", 0.6661, 0.1659, 0.5517], ["Si", 0.8321, 0.4993, 0.5527], ["Si", 0.0008, 0.8343, 0.5534], ["Si", 0.0007, 0.3344, 0.553], ["C", 0.1667, 0.5, 0.5389], ["C", 0.3333, 0.8333, 0.5389], ["C", 0.1667, 1.0, 0.5389], ["C", 0.3333, 0.3333, 0.5389], ["C", 0.5, 0.6667, 0.5389], ["C", 0.5, 0.1667, 0.5389], ["C", 0.6667, 0.5, 0.5389], ["C", 0.8333, 0.8333, 0.5389], ["C", 0.6667, 1.0, 0.5389], ["C", 0.8333, 0.3333, 0.5389], ["C", 0.0, 0.6667, 0.5389], ["C", 0.0, 0.1667, 0.5389], ["Si", 0.1667, 0.5, 0.4968], ["Si", 0.3333, 0.8333, 0.4968], ["Si", 0.1667, 1.0, 0.4968], ["Si", 0.3333, 0.3333, 0.4968], ["Si", 0.5, 0.6667, 0.4968], ["Si", 0.5, 0.1667, 0.4968], ["Si", 0.6667, 0.5, 0.4968], ["Si", 0.8333, 0.8333, 0.4968], ["Si", 0.6667, 1.0, 0.4968], ["Si", 0.8333, 0.3333, 0.4968], ["Si", 0.0, 0.6667, 0.4968], ["Si", 0.0, 0.1667, 0.4968], ["C", 0.1667, 0.6667, 0.4828], ["C", 0.3333, 0.0, 0.4828], ["C", 0.1667, 0.1667, 0.4828], ["C", 0.3333, 0.5, 0.4828], ["C", 0.5, 0.8333, 0.4828], ["C", 0.5, 0.3333, 0.4828], ["C", 0.6667, 0.6667, 0.4828], ["C", 0.8333, 0.0, 0.4828], ["C", 0.6667, 0.1667, 0.4828], ["C", 0.8333, 0.5, 0.4828], ["C", 0.0, 0.8333, 0.4828], ["C", 0.0, 0.3333, 0.4828], ["Si", 0.1667, 0.6667, 0.4409], ["Si", 0.3333, 0.0, 0.4409], ["Si", 0.1667, 0.1667, 0.4409], ["Si", 0.3333, 0.5, 0.4409], ["Si", 0.5, 0.8333, 0.4409], ["Si", 0.5, 0.3333, 0.4409], ["Si", 0.6667, 0.6667, 0.4409], ["Si", 0.8333, 0.0, 0.4409], ["Si", 0.6667, 0.1667, 0.4409], ["Si", 0.8333, 0.5, 0.4409], ["Si", 0.0, 0.8333, 0.4409], ["Si", 0.0, 0.3333, 0.4409], ["C", 1.0, 0.5, 0.427], ["C", 0.1667, 0.8333, 0.427], ["C", 0.0, 0.0, 0.427], ["C", 0.1667, 0.3333, 0.427], ["C", 0.3333, 0.6667, 0.427], ["C", 0.3333, 0.1667, 0.427], ["C", 0.5, 0.5, 0.427], ["C", 0.6667, 0.8333, 0.427], ["C", 0.5, 1.0, 0.427], ["C", 0.6667, 0.3333, 0.427], ["C", 0.8333, 0.6667, 0.427], ["C", 0.8333, 0.1667, 0.427], ["Si", 1.0, 0.5, 0.385], ["Si", 0.1667, 0.8333, 0.385], ["Si", 0.0, 0.0, 0.385], ["Si", 0.1667, 0.3333, 0.385], ["Si", 0.3333, 0.6667, 0.385], ["Si", 0.3333, 0.1667, 0.385], ["Si", 0.5, 0.5, 0.385], ["Si", 0.6667, 0.8333, 0.385], ["Si", 0.5, 1.0, 0.385], ["Si", 0.6667, 0.3333, 0.385], ["Si", 0.8333, 0.6667, 0.385], ["Si", 0.8333, 0.1667, 0.385], ["C", 0.1667, 0.6667, 0.371], ["C", 0.3333, 0.0, 0.371], ["C", 0.1667, 0.1667, 0.371], ["C", 0.3333, 0.5, 0.371], ["C", 0.5, 0.8333, 0.371], ["C", 0.5, 0.3333, 0.371], ["C", 0.6667, 0.6667, 0.371], ["C", 0.8333, 0.0, 0.371], ["C", 0.6667, 0.1667, 0.371], ["C", 0.8333, 0.5, 0.371], ["C", 0.0, 0.8333, 0.371], ["C", 0.0, 0.3333, 0.371], ["H", 0.1667, 0.6667, 0.3472], ["H", 0.3333, 0.0, 0.3472], ["H", 0.1667, 0.1667, 0.3472], ["H", 0.3333, 0.5, 0.3472], ["H", 0.5, 0.8333, 0.3472], ["H", 0.5, 0.3333, 0.3472], ["H", 0.6667, 0.6667, 0.3472], ["H", 0.8333, 0.0, 0.3472], ["H", 0.6667, 0.1667, 0.3472], ["H", 0.8333, 0.5, 0.3472], ["H", 0.0, 0.8333, 0.3472], ["H", 0.0, 0.3333, 0.3472], ["Si", 0.0009, 0.5005, 0.9986], ["Si", 0.1678, 0.834, 0.0002], ["Si", 0.9974, 0.9976, 0.0009], ["Si", 0.1643, 0.3284, 0.9991], ["Si", 0.3338, 0.6728, 0.9997], ["Si", 0.3354, 0.1649, 0.9991], ["Si", 0.4943, 0.4998, 0.9985], ["Si", 0.6638, 0.8303, 0.0026], ["Si", 0.5083, 0.0065, 0.0009], ["Si", 0.6663, 0.3394, 0.9989], ["Si", 0.8281, 0.6648, 0.9992], ["Si", 0.8342, 0.1656, 0.0029], ["C", 0.1656, 0.6669, 0.0138], ["C", 0.3362, 0.0003, 0.0137], ["C", 0.1662, 0.1637, 0.0131], ["C", 0.329, 0.5004, 0.0128], ["C", 0.5006, 0.8354, 0.0145], ["C", 0.498, 0.3344, 0.0131], ["C", 0.6627, 0.6635, 0.014], ["C", 0.8329, 0.9983, 0.0155], ["C", 0.6711, 0.1736, 0.0144], ["C", 0.8347, 0.5018, 0.0132], ["C", 0.9983, 0.8325, 0.0132], ["C", 0.0008, 0.3335, 0.0134], ["Si", 0.1662, 0.6663, 0.0557], ["Si", 0.3339, 0.0, 0.0557], ["Si", 0.1667, 0.1661, 0.0557], ["Si", 0.3323, 0.4999, 0.0553], ["Si", 0.4995, 0.8333, 0.0563], ["Si", 0.4996, 0.3336, 0.0553], ["Si", 0.6656, 0.6652, 0.0559], ["Si", 0.8335, 0.9995, 0.0569], ["Si", 0.6675, 0.1686, 0.0562], ["Si", 0.8337, 0.5003, 0.0554], ["Si", 0.9995, 0.8329, 0.0557], ["Si", 0.0005, 0.3341, 0.0558], ["C", 0.1667, 0.5, 0.0698], ["C", 0.3333, 0.8333, 0.0698], ["C", 0.1667, 1.0, 0.0698], ["C", 0.3333, 0.3333, 0.0698], ["C", 0.5, 0.6667, 0.0698], ["C", 0.5, 0.1667, 0.0698], ["C", 0.6667, 0.5, 0.0698], ["C", 0.8333, 0.8333, 0.0698], ["C", 0.6667, 1.0, 0.0698], ["C", 0.8333, 0.3333, 0.0698], ["C", 0.0, 0.6667, 0.0698], ["C", 0.0, 0.1667, 0.0698], ["Si", 0.1667, 0.5, 0.1118], ["Si", 0.3333, 0.8333, 0.1118], ["Si", 0.1667, 1.0, 0.1118], ["Si", 0.3333, 0.3333, 0.1118], ["Si", 0.5, 0.6667, 0.1118], ["Si", 0.5, 0.1667, 0.1118], ["Si", 0.6667, 0.5, 0.1118], ["Si", 0.8333, 0.8333, 0.1118], ["Si", 0.6667, 1.0, 0.1118], ["Si", 0.8333, 0.3333, 0.1118], ["Si", 0.0, 0.6667, 0.1118], ["Si", 0.0, 0.1667, 0.1118], ["C", 0.1667, 0.6667, 0.1259], ["C", 0.3333, 0.0, 0.1259], ["C", 0.1667, 0.1667, 0.1259], ["C", 0.3333, 0.5, 0.1259], ["C", 0.5, 0.8333, 0.1259], ["C", 0.5, 0.3333, 0.1259], ["C", 0.6667, 0.6667, 0.1259], ["C", 0.8333, 0.0, 0.1259], ["C", 0.6667, 0.1667, 0.1259], ["C", 0.8333, 0.5, 0.1259], ["C", 0.0, 0.8333, 0.1259], ["C", 0.0, 0.3333, 0.1259], ["Si", 0.1667, 0.6667, 0.1678], ["Si", 0.3333, 0.0, 0.1678], ["Si", 0.1667, 0.1667, 0.1678], ["Si", 0.3333, 0.5, 0.1678], ["Si", 0.5, 0.8333, 0.1678], ["Si", 0.5, 0.3333, 0.1678], ["Si", 0.6667, 0.6667, 0.1678], ["Si", 0.8333, 0.0, 0.1678], ["Si", 0.6667, 0.1667, 0.1678], ["Si", 0.8333, 0.5, 0.1678], ["Si", 0.0, 0.8333, 0.1678], ["Si", 0.0, 0.3333, 0.1678], ["C", 1.0, 0.5, 0.1816], ["C", 0.1667, 0.8333, 0.1816], ["C", 0.0, 0.0, 0.1816], ["C", 0.1667, 0.3333, 0.1816], ["C", 0.3333, 0.6667, 0.1816], ["C", 0.3333, 0.1667, 0.1816], ["C", 0.5, 0.5, 0.1816], ["C", 0.6667, 0.8333, 0.1816], ["C", 0.5, 1.0, 0.1816], ["C", 0.6667, 0.3333, 0.1816], ["C", 0.8333, 0.6667, 0.1816], ["C", 0.8333, 0.1667, 0.1816], ["Si", 1.0, 0.5, 0.2237], ["Si", 0.1667, 0.8333, 0.2237], ["Si", 0.0, 0.0, 0.2237], ["Si", 0.1667, 0.3333, 0.2237], ["Si", 0.3333, 0.6667, 0.2237], ["Si", 0.3333, 0.1667, 0.2237], ["Si", 0.5, 0.5, 0.2237], ["Si", 0.6667, 0.8333, 0.2237], ["Si", 0.5, 1.0, 0.2237], ["Si", 0.6667, 0.3333, 0.2237], ["Si", 0.8333, 0.6667, 0.2237], ["Si", 0.8333, 0.1667, 0.2237], ["C", 0.1667, 0.6667, 0.2377], ["C", 0.3333, 0.0, 0.2377], ["C", 0.1667, 0.1667, 0.2377], ["C", 0.3333, 0.5, 0.2377], ["C", 0.5, 0.8333, 0.2377], ["C", 0.5, 0.3333, 0.2377], ["C", 0.6667, 0.6667, 0.2377], ["C", 0.8333, 0.0, 0.2377], ["C", 0.6667, 0.1667, 0.2377], ["C", 0.8333, 0.5, 0.2377], ["C", 0.0, 0.8333, 0.2377], ["C", 0.0, 0.3333, 0.2377], ["H", 0.1667, 0.6667, 0.2615], ["H", 0.3333, 0.0, 0.2615], ["H", 0.1667, 0.1667, 0.2615], ["H", 0.3333, 0.5, 0.2615], ["H", 0.5, 0.8333, 0.2615], ["H", 0.5, 0.3333, 0.2615], ["H", 0.6667, 0.6667, 0.2615], ["H", 0.8333, 0.0, 0.2615], ["H", 0.6667, 0.1667, 0.2615], ["H", 0.8333, 0.5, 0.2615], ["H", 0.0, 0.8333, 0.2615], ["H", 0.0, 0.3333, 0.2615], ["Si", 0.8793, 0.5733, 0.6661], ["O", 0.3209, 0.1507, 0.6463], ["Si", 0.7788, 0.3024, 0.7875], ["O", 0.4107, 0.3149, 0.8035], ["O", 0.5142, 0.1418, 0.9074], ["O", 0.122, 0.8359, 0.8457], ["La", 0.5983, 0.7496, 0.802], ["O", 0.3389, 0.6927, 0.9632], ["O", 0.9666, 0.505, 0.6464], ["O", 0.4579, 0.8433, 0.7766], ["La", 0.5677, 0.7236, 0.679], ["Si", 0.8967, 0.9718, 0.8486], ["O", 0.7088, 0.2426, 0.7557], ["O", 0.8364, 0.1402, 0.9656], ["La", 0.3788, 0.9139, 0.9306], ["La", 0.1369, 0.9474, 0.6826], ["O", 0.8368, 0.6664, 0.6444], ["O", 0.2775, 0.1148, 0.8669], ["O", 0.3541, 0.0723, 0.7135], ["Si", 0.6649, 0.1505, 0.6573], ["O", 0.6778, 0.5602, 0.8042], ["La", 0.5365, 0.1428, 0.8566], ["O", 0.6665, 0.3508, 0.9628], ["La", 0.1989, 0.6205, 0.682], ["O", 0.0085, 0.4993, 0.9618], ["O", 0.437, 0.561, 0.7652], ["La", 0.1931, 0.5208, 0.767], ["O", 0.9709, 0.9938, 0.9622], ["O", 0.4076, 0.7875, 0.7055], ["O", 0.5493, 0.3804, 0.8523], ["Si", 0.1445, 0.9503, 0.8703], ["O", 0.4111, 0.9183, 0.8296], ["O", 0.8021, 0.2761, 0.8769], ["O", 0.7403, 0.4636, 0.6858], ["O", 0.3175, 0.3732, 0.904], ["O", 0.9095, 0.4692, 0.7832], ["O", 0.1954, 0.719, 0.7975], ["O", 0.3975, 0.5996, 0.8381], ["O", 0.5075, 0.8477, 0.8972], ["O", 0.6792, 0.8454, 0.966], ["Si", 0.4999, 0.522, 0.7362], ["O", 0.9959, 0.9632, 0.8758], ["O", 0.3605, 0.6709, 0.6447], ["O", 0.6904, 0.8585, 0.6427], ["O", 0.9973, 0.671, 0.6916], ["O", 0.816, 0.1698, 0.6427], ["La", 0.3034, 0.3529, 0.8464], ["O", 0.0013, 0.1375, 0.8362], ["O", 0.1099, 0.4105, 0.8257], ["O", 0.8402, 0.2082, 0.8045], ["O", 0.0664, 0.4868, 0.7262], ["Si", 0.0084, 0.2523, 0.8104], ["O", 0.1437, 0.336, 0.6478], ["La", 0.9427, 0.6967, 0.8068], ["Si", 0.8991, 0.4517, 0.8776], ["O", 0.9366, 0.5421, 0.8477], ["O", 0.156, 0.3099, 0.9624], ["O", 0.8572, 0.8551, 0.8231], ["La", 0.279, 0.1731, 0.7548], ["O", 0.6536, 0.2967, 0.8105], ["O", 0.9148, 0.7443, 0.7533], ["La", 0.229, 0.501, 0.9323], ["O", 0.6663, 0.6489, 0.7265], ["La", 0.1977, 0.1441, 0.9258], ["Si", 0.8167, 0.986, 0.9527], ["Si", 0.5762, 0.3981, 0.8159], ["O", 0.1765, 0.8216, 0.6458], ["O", 0.748, 0.8668, 0.7627], ["O", 0.878, 0.9033, 0.7087], ["O", 0.0059, 0.0117, 0.6468], ["La", 0.8427, 0.4976, 0.7321], ["O", 0.1679, 0.8355, 0.9639], ["O", 0.3279, 0.9983, 0.7774], ["O", 0.5383, 0.0271, 0.9652], ["O", 0.4025, 0.5021, 0.7068], ["O", 0.819, 0.6636, 0.963], ["O", 0.1703, 0.1737, 0.708], ["La", 0.9854, 0.6798, 0.9315], ["O", 0.6859, 0.1427, 0.6921], ["O", 0.5109, 0.5047, 0.6463], ["O", 0.786, 0.9943, 0.9179], ["La", 0.7349, 0.2384, 0.9295], ["O", 0.0625, 0.5186, 0.8953], ["Si", 0.3495, 0.8797, 0.7953], ["La", 0.2209, 0.6577, 0.8477], ["La", 0.4561, 0.3188, 0.6815], ["O", 0.3319, 0.1544, 0.9628], ["O", 0.0996, 0.2582, 0.7812], ["La", 0.5123, 0.0055, 0.7316], ["O", 0.5048, 0.3721, 0.7384], ["O", 0.4807, 0.5028, 0.9624], ["O", 0.6672, 0.7151, 0.9016], ["O", 0.1657, 0.9004, 0.904], ["O", 0.5231, 0.009, 0.6439], ["O", 0.6479, 0.287, 0.6438], ["La", 0.9807, 0.1612, 0.6829], ["La", 0.5854, 0.4886, 0.9203], ["O", 0.7405, 0.9393, 0.8626], ["Si", 0.6648, 0.8608, 0.8945], ["Si", 0.8139, 0.8056, 0.7385], ["O", 0.8047, 0.4859, 0.9032]]}, "definitions": "The barrier for holes is the channel's valence edge less the insulator's, and that for electrons is the insulator's conduction edge less the channel's. By our own rule, the glass's valence edge passes over one filled level for every 20 anions, which in oxides usually puts it 0.2 to 0.7 eV under the highest, and with nitrogen can put it further. Its conduction edge passes over up to as many empty levels that are spread over fewer than ten atoms.", "run_times": ["r²SCAN and HSE06 on the channel's crystal (8 atoms): 8 s on 16 vCPUs (Intel Xeon).", "melt, quench and vibrations of the glass with PET-MAD, 6 runs (100 atoms): 1,531 to 2,599 s each on 4 vCPUs (AMD EPYC).", "r²SCAN relaxation of the glass in the DFT code, 6 runs (100 atoms): 172 to 604 s each on 16 vCPUs (AMD EPYC, Intel Xeon).", "levels of the glass in the DFT code, once with HSE06 and twice with dielectric-dependent PBE0, 6 runs (100 atoms): 292 to 605 s each on 16 vCPUs (AMD EPYC, Intel Xeon).", "melt and quench of the insulator on the channel with PET-MAD, 10 runs (269 atoms): 635 to 2,319 s each on 16 vCPUs (AMD EPYC, Intel Xeon).", "r²SCAN relaxation of the stack in the DFT code, 10 runs (365 atoms): 213 to 415 s each on 16 vCPUs (AMD EPYC, Intel Xeon)."]}